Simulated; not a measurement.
{"formula": "Zn4BeS5", "space_group": "I-4m2", "property": "quasiparticle band gap", "method": {"name": "G₀W₀ from r²SCAN, without phonons or spin–orbit coupling, but for the values that name the coupling", "program": "dft", "known_error": "In our tests on 44 semiconductors without heavy atoms, none an oxide, G₀W₀ from r²SCAN missed the measured band gap by 0.15 eV on average, and was more often too wide."}, "notes": ["For the gap with spin–orbit coupling, each band edge is moved as the coupling moves it in r²SCAN.", "Excitons absorb light below this gap: by some tens of meV in a covalent semiconductor, by up to several tenths of an eV in an oxide, and by 1 to 4 eV where molecular ions or separate groups, such as NO₂⁻ or VO₄³⁻, hold them.", "The DFT code gives the quasiparticle levels, and our own scripts extrapolate them in plane waves and k-points and interpolate them onto a denser mesh of k-points."], "structure": {"cell": {"a": 3.726, "c": 26.625}, "sites": [["Zn", "4e", 0, 0, 0.1981], ["Zn", "4e", 0, 0, 0.4057], ["Be", "2a", 0, 0, 0], ["S", "2c", 0, 0.5, 0.25], ["S", "4f", 0, 0.5, 0.042], ["S", "4f", 0, 0.5, 0.6462]], "relaxed_in": "r²SCAN", "starting_structure": "a calculated one, made by putting other elements into a structure from the Materials Project or the Crystallography Open Database and relaxing it with the learned potential PET-OMat"}, "values": {"band_gap_eV": 4.09, "gap_type": "direct", "valence_top_at": "Γ", "conduction_bottom_at": "Γ", "least_direct_gap_eV": 4.09, "numerical_error_eV": 0.06, "quasiparticle_weight_at_valence_top": 0.79, "quasiparticle_weight_at_conduction_bottom": 0.82, "gap_between_the_same_states_in_r²SCAN_eV": 3.1, "gap_between_the_same_states_with_bare_exchange_eV": 10.4, "band_gap_with_spin_orbit_eV": 4.07, "least_direct_gap_with_spin_orbit_eV": 4.07}, "ground_state": {"method": "r²SCAN", "program": "dft", "energy_above_hull_meV_per_atom": 22, "band_gap_eV": 3.1, "magnetic_order": "none"}, "notes_on_the_results": {"notes": ["On 72 k-points, with the screening and the empty bands cut off at 100 eV, G₀W₀'s gap is an unconverged 4.06 eV. Extrapolating the mesh, from 36 and 72 points, changes that by +0.01 eV. Extrapolating the basis, by runs with harder PAW files and cutoffs of up to 260 eV on a coarser mesh, and by a remainder that is fitted to higher cutoffs in small cells, changes it by +0.02 eV. The numerical error is about ±0.06 eV, mostly from the basis.", "Spin–orbit coupling changes r²SCAN's gap by under 0.02 eV."]}, "run_times": {"this_property": ["G₀W₀@r²SCAN quasiparticle energies with their ground state, 4 runs (10 atoms): from 11 s (9 k-points, 460 bands, 100 eV screening cutoff) to 69 s (9 k-points, 947 bands, 165 eV screening cutoff) on 4 vCPUs (AMD EPYC), summing to 2.6 min.", "G₀W₀@r²SCAN quasiparticle energies with their ground state, 2 runs (10 atoms): 24 s (72 k-points, 460 bands, 100 eV screening cutoff) and 62 s (9 k-points, 1,817 bands, 260 eV screening cutoff) on 16 vCPUs (AMD EPYC).", "r²SCAN single point with band energies (10 atoms, 49 k-points, bands at 10 k-points): 7 s on 4 vCPUs (AMD EPYC).", "r²SCAN+SOC single point with band energies (10 atoms, 49 k-points, with a search for the band edges over many further k-points): 14 s on 16 vCPUs (AMD EPYC).", "Together these used 38 vCPU-minutes."]}}